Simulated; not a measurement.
{"title": "On GaN(0001), with three Cl for every four top Ga atoms, one Ga atom takes 1 C₂H₅ in exchange for the surface's halide", "sort": "ligand exchange", "process": "A model of a step in thermal atomic layer etching. Materials and reagents are varied systematically, so this pair needn't be a known or workable etch.", "surface": "GaN(0001), with three Cl for every four top Ga atoms. The reacting atom is one of the top Ga atoms, chosen for its bonds to Cl. It starts with 3 N and 2 Cl as neighbours, of which no Cl is terminal.", "notation": "Each energy is that of its equation's right side less the left, so it's negative where energy is released. What isn't in square brackets is a gas.", "series": [{"series": "On chlorides, heavier halides and chlorinated surfaces, a metal atom takes 1 C₂H₅ in exchange for the surface's halide", "what_changes": "the surface", "here": "GaN(0001), with three Cl for every four top Ga atoms"}, {"series": "On GaN(0001), with three Cl for every four top Ga atoms, one Ga atom takes 1 of an anionic ligand in exchange for the surface's halide", "what_changes": "the ligand", "here": "C₂H₅"}, {"series": "On GaN(0001), with three Cl for every four top Ga atoms, one Ga atom takes one C₂H₅ after another", "what_changes": "their number", "here": 1}], "method": {"slab": "The slab was cut from the bulk crystal, with 4 bilayers, and H on three in four of the back's N atoms, which fills its bands. The lowest 2 bilayers and those H are held. For this record DFT relaxed all but the 57 held atoms of the slab's 114 (Ga₄₈N₄₈H₉Cl₉), in a periodic cell of 11.01 by 11.01 Å at 120° (1.05 nm²) that is 32.5 Å high.", "dft": "Plane-wave PAW DFT in our DFT code, with a cutoff of 570 eV (around which the plane waves fade out), a 2×2 mesh of k-points shifted from Γ by 0.5 and 0.5 of a step, Gaussian smearing of 0.02 eV and a dipole correction. Each gas is one molecule in a box, at the same cutoff. Structures were converged on r²SCAN+rVV10's own forces, to 0.03 eV/Å unless a doubt says otherwise, by our optimiser, in which a learned potential only chooses the next point. Each energy is then a single point with a search for lower electronic states, magnetic ones included. The values in HSE06-D3(BJ), rev-vdW-DF2, RPBE and ωB97M-V are such single points on r²SCAN+rVV10's structures, and not those methods' own minima or saddles. RPBE has no dispersion term, so can put a state that dispersion binds, as it does a large adsorbed molecule, far too high. The values on a finer k-mesh are single points on the same structures.", "search": "Each changed surface was searched with the potential PET-MAD-S 1.6, learned from r²SCAN without spin, with D3(BJ) added, in 144 relaxations from random starts, short hot dynamics, ligands placed anew and hops of anions. Only forms in which every ligand is whole and bonded to the reacting atom, and no other metal atom has moved by over 1.6 Å, were counted. Molecules' shapes and spins were searched with the learned potential OrbMol-v2. DFT relaxed the lowest one or few of each, and its own lowest is given. A lower form may exist."}, "known_errors": ["This sort missed our check against the temperatures at which chlorosilanes and TiCl₄ begin to etch fluoride powders, which tests only an order. Over 17 cases, the energy of an atom's whole removal from one flat face in r²SCAN+rVV10 put 28 of 38 like pairs (74%) in the measured order, where the mark was 75% and chance gives 50%. Those cases rest on seven slabs, and no other ligand or sort of surface was tested.", "A search with twice the effort and another seed led DFT to a form of one of the changed surfaces over 0.1 eV lower in 11 of 46 repeated cases (by up to 1.33 eV). Those repeats were made without any deeper search. On halides, slabs with 1.5 to 2.1 times the atoms changed 12 cases' energies by 0.076 eV on average (2.1% of their mean size), and by at most 0.22. VASP, on the same structures and where it found the same total moments, changed 26 cases' energies by 0.035 eV on average (1.3% of their mean size), and by at most 0.18. A finer k-mesh changed 24 cases' energies by 0.007 eV on average (0.2% of their mean size), and by at most 0.08.", "With two or more ligands on the atom, one search alone can miss a far lower form. ", "Molecules and crystals passed our check of the changes between like cases, against measured or tabulated enthalpies, which include the vibrations that these energies lack. r²SCAN+rVV10's mean errors, with their shares of the enthalpies' mean size, were 0.17 eV (5%) for 19 sublimations of halides, 0.10 eV (9%) for 13 gaseous dimers and adducts, 0.31 eV (33%) for 9 gas reactions that each exchange two to four F for Cl (half of it from InF₃ alone) and 0.33 eV (35%) for 4 reactions that form gaseous acetylacetonates. In the first two groups its values mostly lie above the enthalpies. On r²SCAN+rVV10's structures the four shares were 4, 8, 50 and 52% in HSE06-D3(BJ); 11, 10, 39 and 46% in rev-vdW-DF2; 43, 42, 41 and 53% in RPBE; 4, 5, 35 and 24% in ωB97M-V.", "Energies are electronic ones, extrapolated to no smearing, with no zero-point, thermal or entropy terms and no spin–orbit coupling. They hold for this slab and coverage, and the slab's size wasn't varied for this case.", "These are differences between minima. No barrier was calculated, nor any decomposition of the ligands, and each gas is the one written molecule, though some would condense or form larger ones."], "doubts": ["The slab is undoped, so the field of the crystal's spontaneous polarisation isn't screened by carriers."], "values": [{"quantity": "energy to take up the last ligand from its acid", "definition": "[the starting surface] + C₂H₆ → [the surface with 1 C₂H₅ on its Ga atom and 1 Cl fewer] + HCl", "eV": {"r²SCAN+rVV10": 1.5, "HSE06-D3(BJ)": 1.45, "rev-vdW-DF2": 1.44, "RPBE": 1.77, "ωB97M-V": 1.39, "r²SCAN+rVV10 on a finer k-mesh": 1.5}, "agreement": "The 4 methods with dispersion agree on the sign, and span 0.11 eV, or 7% of r²SCAN+rVV10's value. RPBE, without dispersion, has the same sign as r²SCAN+rVV10."}], "notes": ["With 1 C₂H₅, 2 of the surface's own Cl have gone to new sites, and that state's energy includes this, on which the methods can differ much."], "states": {"about": "All of these are r²SCAN+rVV10's, unless a key names another method. An atom's number is its place in the cell, and a bonded neighbour is any atom within about 1.3 times the sum of the covalent radii. A slab's gap and edges are those of the whole thin slab at its k-points, surface states and underside included, so they aren't the material's own. Those points omit Γ, so they can overstate even the slab's gap, and serve only to compare states. The dipole is the whole cell's, and is positive where its positive end is on top. Numbers differ from state to state. Positions are those of the reacting atom, its ligands and their bonded neighbours, or of the atoms around a vacancy, with the vacuum along +z.", "each": [{"state": "the starting surface", "formula": "Ga₄₈N₄₈H₉Cl₉", "bonded_neighbours_Å": {"Ga90": "N74 1.95, N78 1.97, N81 1.98, Cl111 2.58, Cl107 2.64"}, "bonds_that_tie_it_to_the_surface_Å": {"Ga90": [1.95, 1.97, 1.98, 2.58, 2.64]}, "bader_charges_e": {"Ga90": 1.68}, "gap_eV": {"r²SCAN+rVV10": 3.03, "HSE06-D3(BJ)": 3.75}, "band_edges_from_the_vacuum_eV": {"r²SCAN+rVV10": {"highest_filled": -7.92, "lowest_empty": -4.89}, "HSE06-D3(BJ)": {"highest_filled": -8.5, "lowest_empty": -4.75}}, "dipole_e_Å": -2.03, "positions_Å": "N74 3.71 -0.10 14.73; N78 3.63 3.10 14.79; N81 6.39 1.68 14.70; Ga90 4.57 1.50 15.44; Cl107 2.76 0.96 17.29; Cl111 6.00 0.35 17.26"}, {"state": "the surface with 1 C₂H₅ on its Ga atom and 1 Cl fewer", "formula": "Ga₄₈C₂H₁₄N₄₈Cl₈", "other_starts_relaxed_by_dft_lie_higher_by_eV": [0.01, 0.06, 0.1], "bonded_neighbours_Å": {"Ga90": "C114 1.98, N78 1.99, N81 2.02, N74 2.02"}, "bonds_that_tie_it_to_the_surface_Å": {"Ga90": [1.99, 2.02, 2.02]}, "ligands'_bonds_to_metal_atoms_Å": ["C₂H₅: C114–Ga90 1.98"], "rise_from_its_starting_place_Å": 0.15, "bader_charges_e": {"Ga90": 1.49, "C114": -0.37, "sum over the ligands": -0.33}, "gap_eV": {"r²SCAN+rVV10": 2.57, "HSE06-D3(BJ)": 3.24}, "band_edges_from_the_vacuum_eV": {"r²SCAN+rVV10": {"highest_filled": -7.34, "lowest_empty": -4.77}, "HSE06-D3(BJ)": {"highest_filled": -7.88, "lowest_empty": -4.64}}, "dipole_e_Å": -1.97, "positions_Å": "N74 3.60 -0.05 14.84; N78 3.68 3.16 14.76; N81 6.34 1.60 14.68; Ga90 4.54 1.57 15.60; C114 4.66 1.29 17.55; C115 3.44 0.69 18.25; H116 4.96 2.22 18.01; H117 5.50 0.60 17.68; H118 2.62 1.40 18.32; H119 3.71 0.39 19.26; H120 3.09 -0.22 17.77"}, {"state": "C₂H₆", "formula": "C₂H₆", "bonded_neighbours_Å": {"H1": "C2 1.09"}, "bader_charges_e": {"H1": -0.02, "C2": 0.06}}, {"state": "HCl", "formula": "HCl", "bonded_neighbours_Å": {"H1": "Cl2 1.28"}, "bader_charges_e": {"H1": 0.29, "Cl2": -0.29}}]}, "run_times": ["r²SCAN+rVV10 relaxation in our DFT code, with the learned potential PET-MAD choosing the steps, 5 runs (114 to 120 atoms): 104 to 289 s each on 16 vCPUs (AMD EPYC, Intel Xeon).", "r²SCAN+rVV10 single point in our DFT code, with a search for lower electronic states, 5 runs (114 to 120 atoms): 192 to 459 s each on 16 vCPUs (AMD EPYC, AMD EPYC 9755, Intel Xeon, Intel Xeon 6975P-C).", "search for low forms with the learned potential PET-MAD and D3(BJ), 2 runs (114 to 120 atoms): 1,419 to 3,644 s each on 16 vCPUs (AMD EPYC).", "rev-vdW-DF2 single point in our DFT code, with a search for lower electronic states, 2 runs (114 to 120 atoms): 169 to 173 s each on 16 vCPUs (Intel Xeon).", "RPBE single point in our DFT code, with a search for lower electronic states, 2 runs (114 to 120 atoms): 128 to 228 s each on 16 vCPUs (AMD EPYC, Intel Xeon).", "HSE06-D3(BJ) single point in our DFT code, with a search for lower electronic states, 2 runs (114 to 120 atoms): 27 to 30 s each on one H100.", "ωB97M-V single point in our DFT code, with a search for lower electronic states, 2 runs (114 to 120 atoms): 77 to 86 s each on one H100.", "r²SCAN+rVV10 single point in our DFT code, with a search for lower electronic states, 2 runs (114 to 120 atoms): 328 to 1,150 s each on 32 vCPUs (Intel Xeon).", "search for a molecule's low forms with the learned potential OrbMol-v2, 2 runs (2 to 8 atoms): 9 to 11 s each on 8 vCPUs (AMD EPYC, Intel Xeon).", "r²SCAN+rVV10 relaxation of a molecule in our DFT code, with the learned potential OrbMol-v2 choosing the steps, 2 runs (2 to 8 atoms): 13 to 14 s each on 16 vCPUs (AMD EPYC).", "r²SCAN+rVV10 single point of a molecule in our DFT code, with a search for lower electronic states, 4 runs (2 to 8 atoms): 30 to 128 s each on 8 vCPUs (AMD EPYC, Intel Xeon).", "rev-vdW-DF2 single point of a molecule in our DFT code, with a search for lower electronic states, 2 runs (2 to 8 atoms): 21 to 23 s each on 8 vCPUs (AMD EPYC).", "RPBE single point of a molecule in our DFT code, with a search for lower electronic states, 2 runs (2 to 8 atoms): 9 to 11 s each on 8 vCPUs (AMD EPYC).", "HSE06-D3(BJ) single point of a molecule in our DFT code, with a search for lower electronic states, 2 runs (2 to 8 atoms): 17 to 24 s each on 8 vCPUs (AMD EPYC).", "ωB97M-V single point of a molecule in our DFT code, with a search for lower electronic states, 2 runs (2 to 8 atoms): 60 to 65 s each on 8 vCPUs (AMD EPYC)."]}